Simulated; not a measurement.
{"formula": "Rb2PtBr2F4", "space_group": "I4/mmm", "property": "effective masses", "method": {"name": "r²SCAN without spin–orbit coupling or phonons, as the bare bands' conductivity masses, averaged over each edge's carriers at 300 K", "program": "The DFT code and BoltzTraP2 26.3.1", "known_error": "We have no test on the edges of a gap that may lie between d levels, whose masses depend strongly on the functional."}, "notes": ["A carrier's mass is the harmonic mean over directions.", "The distance to the next band is the least at one k-point, among the states within 0.1 eV of the edge.", "Spin–orbit coupling on its heavy atoms can change the masses markedly.", "Spin–orbit coupling splits a degenerate valence top, and can make the holes' density-of-states mass lighter.", "Coordinates of k are in the reciprocal axes of the conventional cell.", "The remaining notes are on the crystal's structure and ground state.", "In our tests on compounds of Rh, Ir, Pd, Pt or Au with oxygen or a halogen, the gap in r²SCAN was typically 30 to 50% narrower than HSE06's, which may itself be too wide.", "With spin–orbit coupling a gap in r²SCAN is usually too narrow, so it needn't be nearer the real one than the gap without."], "structure": {"cell": {"a": 6.909, "c": 8.39}, "sites": [["Rb", "4d", 0, 0.5, 0.25], ["Pt", "2a", 0, 0, 0], ["Br", "4e", 0, 0, 0.2929], ["F", "8h", 0.2005, 0.2005, 0]], "relaxed_in": "r²SCAN", "starting_structure": "a calculated one from the Alexandria database"}, "values": {"electron_mass_mₑ": 0.48, "electron_masses_by_direction_mₑ": {"in the ab plane": 2.7, "along c": 0.18}, "electron_density_of_states_mass_mₑ": 1.0, "effective_density_of_conduction_states_at_300_K_per_cm3": 2.6e+19, "conduction_bottom_at": "zone-boundary point k = (0, 0, 1)", "distance_to_the_next_conduction_band_eV": 1.36, "hole_mass_mₑ": 2.4, "hole_masses_by_direction_mₑ": {"in the ab plane": 3.2, "along c": 1.6}, "hole_density_of_states_mass_mₑ": 4.1, "effective_density_of_valence_states_at_300_K_per_cm3": 2.1e+20, "valence_top_at": "zone-boundary point k = (0, 0, 1)", "distance_to_the_next_valence_band_eV": 0.0}, "ground_state": {"method": "r²SCAN", "program": "dft", "energy_above_hull_meV_per_atom": 47, "magnetic_order": "none"}, "notes_on_the_results": {"notes": ["Two bands meet at the valence top, to within 5 meV."]}, "run_times": {"this_property": ["r²SCAN single point with band energies (9 atoms, 75 k-points, bands at 40 k-points): 12 s on 4 vCPUs (Intel Xeon).", "r²SCAN single point with band energies, 5 runs (9 atoms, 75 k-points): from 7 s to 15 s (both of those: bands at 320 k-points) on 16 vCPUs (Intel Xeon), summing to 52 s.", "BoltzTraP2, band interpolation and Boltzmann transport (9 atoms, 4 bands, 709 irreducible k-points): 22 s on 4 vCPUs (Intel Xeon).", "Together these used 16 vCPU-minutes."]}}